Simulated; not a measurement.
{"material": "amorphous C₅₇H₂₈Si₁₅ at 2.351 g/cm³", "family": "covalent amorphous films", "design": {"base": "C", "second": "H", "second_percent": 28, "third": "Si", "third_percent": 15, "fourth": null, "fourth_percent": 0, "packing": 92}, "nominal_atomic_percent": {"C": 57.0, "H": 28.0, "Si": 15.0}, "method": "One cell of this glass, which learned potentials quenched from the melt and DFT then relaxed. One cell's values scatter about the glass's. Springs hindered gas molecules from forming while it was hot, and where there is Si they also hinder any O from bonding to C or H. The density is an input. So fast a quench leaves far more dangling bonds than a real film has, and the composition may really crystallise or unmix. VASP then calculated the cells in r²SCAN+rVV10 at one k-point, without spin. A cell counts as relaxed if no force is over 0.15 eV/Å. A learned potential proposes how the ions follow a strain or a field, and directions in which it slides are pinned. That can leave one cell's modulus a fifth too high. The moduli are Voigt's averages, an upper bound. Neighbours are counted within 0.4 Å of the sum of their covalent radii but not across four-membered rings, and their means are over the atoms other than hydrogen. The mean bond length averages each kind of bond's median, and leaves out bonds to hydrogen. The formation energy is from the elements' crystals and molecules, whose runs had their own cutoff and k-meshes, with no correction. The electrons' responses are plain r²SCAN's. The spectrum is of independent electrons on a finer mesh, with the empty bands raised by HSE06's shift. The index is at 633 nm, from ε∞ in a finite field, with that spectrum's dispersion. A defect's absorption can pull a cell's index below √ε∞.", "check_against_measurements": {"summary": "Against measurements on deposited films, at their measured densities, this method's mean error, and its root-mean-square error in a change, were: Young's modulus 15% high and 31% (9 cases, and 4 with no value); index 31% high and 76% (10 cases, and 7 with no value); dielectric constant κ 4% low and 23% (13 cases, and 1 with no value). Over amorphous materials of all sorts, they were 1% high and 2% for 50 bond lengths, and 1% high and 13% for 53 coordination numbers. The index did no better than predicting no change. No formation energy or thermal conductivity was compared.", "properties": {"Young's modulus": {"bar": "missed, with an error in a change of 31%, against a bar of 22% and 143% for predicting no change", "least_change_taken_as_resolved": "37%"}, "dielectric constant κ": {"bar": "missed, with an error in a change of 23%, against a bar of 15% and 40% for predicting no change", "least_change_taken_as_resolved": "27%"}, "mean bond length": {"bar": "missed, with an error in a change of 2.7% among films, against a bar of 2% and 22% for predicting no change", "least_change_taken_as_resolved": "4%"}, "mean coordination number": {"bar": "missed, with an error in a change of 13% (15% among films), against a bar of 10% and 69% for predicting no change", "least_change_taken_as_resolved": "17%"}}, "failed": {"refractive index": "an error in a change of 76%, against a bar of 3.5% and 18% for predicting no change"}}, "atoms_in_the_cell": {"C": 69, "H": 34, "Si": 18}, "density_g_per_cm3": 2.351, "youngs_modulus_gpa": 170.644, "mean_coordination": 3.563, "mean_bond_length_angstrom": 1.676, "formation_energy_ev_per_atom": 0.283, "pressure_gpa": 9.323, "bulk_modulus_gpa": 130.235, "shear_modulus_gpa": 66.574, "failures": [], "structure_from_the_learned_potential": {"cubic_cell_side_angstrom": 9.888, "positions_angstrom": {"C": [[1.56, 6.752, 5.543], [7.187, 7.411, 2.19], [7.111, 0.81, 4.622], [8.871, 6.917, 0.384], [5.076, 4.775, 6.094], [1.461, 0.199, 2.892], [2.274, 9.103, 5.023], [7.92, 4.598, 1.262], [0.504, 5.722, 5.946], [7.807, 7.819, 0.857], [3.803, 2.802, 6.971], [9.692, 4.723, 9.428], [1.243, 6.672, 9.218], [2.235, 4.733, 1.516], [1.665, 2.371, 1.116], [2.488, 2.357, 7.174], [8.193, 4.911, 5.361], [9.369, 8.64, 5.609], [9.597, 5.126, 4.786], [8.907, 8.736, 3.226], [0.194, 7.525, 9.774], [2.829, 8.568, 9.444], [1.744, 8.18, 6.129], [1.485, 5.872, 1.851], [3.386, 8.567, 4.148], [9.783, 1.388, 7.739], [1.169, 9.442, 4.074], [9.762, 8.967, 4.319], [5.648, 6.194, 6.252], [8.972, 5.47, 0.661], [8.639, 3.573, 2.054], [2.31, 6.949, 2.038], [0.299, 2.693, 8.162], [3.575, 5.129, 1.25], [6.005, 6.596, 2.047], [7.161, 7.728, 4.716], [0.973, 5.327, 8.914], [3.615, 6.502, 1.777], [2.506, 7.189, 8.969], [1.389, 3.596, 1.62], [0.582, 1.37, 0.886], [4.675, 4.542, 0.571], [7.14, 5.354, 4.378], [4.91, 1.886, 6.611], [0.497, 8.924, 6.696], [4.188, 4.22, 7.263], [4.213, 4.64, 4.814], [3.713, 9.244, 3.038], [8.19, 7.883, 5.835], [0.086, 5.56, 1.969], [1.914, 4.521, 8.24], [0.47, 4.076, 3.943], [7.731, 7.93, 3.339], [4.789, 7.223, 2.012], [9.177, 9.432, 2.043], [4.71, 8.707, 2.079], [2.034, 1.067, 6.73], [2.86, 0.41, 5.728], [0.126, 4.11, 2.418], [0.369, 2.69, 4.535], [2.916, 0.587, 2.705], [3.402, 6.397, 8.274], [3.141, 5.091, 7.856], [9.382, 3.421, 9.109], [8.2, 9.247, 1.007], [0.439, 0.372, 1.959], [0.791, 0.531, 7.052], [1.567, 3.198, 7.859], [6.304, 6.495, 4.882]], "H": [[4.953, 2.171, 3.832], [1.474, 6.874, 4.46], [3.096, 1.325, 3.495], [8.096, 1.04, 5.017], [4.751, 4.44, 3.895], [1.988, 7.928, 2.324], [1.515, 4.397, 3.991], [0.942, 4.912, 6.507], [5.703, 9.12, 2.293], [0.167, 2.736, 5.601], [2.528, 6.291, 5.704], [2.509, 8.135, 6.896], [2.199, 8.811, 0.409], [7.206, 0.66, 3.546], [3.829, 7.61, 4.385], [7.648, 5.624, 3.459], [3.65, 5.549, 4.623], [4.859, 6.947, 6.366], [9.433, 5.991, 4.151], [9.415, 6.231, 2.604], [9.465, 2.103, 4.075], [4.369, 9.102, 7.68], [3.965, 2.905, 2.348], [2.569, 9.316, 8.687], [0.736, 0.882, 9.802], [3.48, 3.84, 4.919], [5.998, 3.717, 2.587], [1.29, 2.134, 4.397], [4.366, 6.83, 8.085], [3.153, 1.184, 5.018], [5.463, 6.614, 4.206], [6.493, 4.534, 4.071], [8.063, 3.119, 2.859], [0.491, 8.418, 0.42]], "Si": [[7.294, 0.782, 0.419], [6.895, 3.791, 6.078], [7.317, 8.795, 7.546], [6.658, 5.958, 7.94], [9.422, 7.991, 8.07], [4.563, 8.961, 0.177], [8.727, 6.208, 6.748], [3.44, 1.908, 1.425], [6.166, 4.814, 1.598], [8.053, 0.962, 8.091], [5.095, 1.265, 9.796], [6.231, 2.327, 7.909], [6.394, 7.703, 9.385], [5.364, 4.239, 8.856], [4.488, 0.089, 6.507], [5.892, 2.145, 4.961], [8.822, 2.383, 0.632], [6.326, 9.245, 5.398]]}}, "structure_relaxed_by_dft": {"cubic_cell_side_angstrom": 9.888, "positions_angstrom": {"C": [[1.602, 6.715, 5.579], [7.186, 7.427, 2.187], [7.086, 0.816, 4.523], [8.822, 6.815, 0.358], [5.052, 4.787, 6.111], [1.484, 0.213, 2.905], [2.325, 9.08, 5.016], [7.835, 4.622, 1.13], [0.503, 5.73, 5.99], [7.78, 7.798, 0.83], [3.833, 2.788, 6.975], [9.648, 4.69, 9.355], [1.242, 6.611, 9.247], [2.248, 4.753, 1.584], [1.675, 2.406, 1.128], [2.529, 2.329, 7.19], [8.198, 4.991, 5.438], [9.379, 8.634, 5.601], [9.597, 5.116, 4.831], [8.945, 8.718, 3.206], [0.176, 7.446, 9.779], [2.797, 8.569, 9.408], [1.781, 8.155, 6.123], [1.516, 5.912, 2.001], [3.445, 8.588, 4.122], [9.815, 1.368, 7.708], [1.205, 9.429, 4.071], [9.798, 8.924, 4.3], [5.607, 6.218, 6.254], [8.707, 5.428, 0.315], [8.624, 3.612, 1.935], [2.356, 7.014, 2.061], [0.335, 2.656, 8.147], [3.552, 5.155, 1.249], [5.984, 6.629, 2.083], [7.145, 7.728, 4.702], [0.976, 5.275, 8.932], [3.614, 6.55, 1.766], [2.499, 7.163, 8.985], [1.378, 3.638, 1.651], [0.632, 1.361, 0.883], [4.652, 4.544, 0.574], [7.142, 5.325, 4.429], [4.95, 1.872, 6.629], [0.53, 8.901, 6.69], [4.2, 4.215, 7.27], [4.195, 4.636, 4.825], [3.752, 9.291, 3.013], [8.151, 7.947, 5.845], [0.227, 5.636, 2.254], [1.945, 4.477, 8.282], [0.392, 4.014, 3.98], [7.739, 7.923, 3.325], [4.808, 7.287, 1.982], [9.216, 9.407, 2.016], [4.724, 8.766, 2.011], [2.068, 1.04, 6.732], [2.903, 0.379, 5.738], [0.099, 4.157, 2.416], [0.183, 2.626, 4.535], [2.931, 0.626, 2.717], [3.404, 6.386, 8.289], [3.158, 5.064, 7.888], [9.373, 3.366, 9.046], [8.28, 9.207, 0.936], [0.473, 0.365, 1.948], [0.827, 0.499, 7.041], [1.612, 3.155, 7.89], [6.29, 6.484, 4.884]], "H": [[5.006, 2.331, 3.886], [1.556, 6.789, 4.486], [3.115, 1.341, 3.528], [8.103, 0.952, 4.891], [4.75, 4.471, 3.906], [2.039, 7.997, 2.333], [1.461, 4.254, 4.042], [0.91, 4.921, 6.578], [5.722, 9.191, 2.199], [9.758, 2.67, 5.58], [2.557, 6.249, 5.804], [2.538, 8.115, 6.906], [2.172, 8.854, 0.372], [7.105, 0.699, 3.432], [3.897, 7.623, 4.318], [7.617, 5.532, 3.469], [3.615, 5.542, 4.654], [4.806, 6.97, 6.345], [9.451, 5.979, 4.186], [9.368, 6.345, 2.553], [9.308, 2.078, 3.98], [4.448, 9.079, 7.698], [3.984, 2.959, 2.397], [2.537, 9.289, 8.618], [0.77, 0.858, 9.797], [3.481, 3.814, 4.91], [5.972, 3.817, 2.665], [1.095, 2.038, 4.479], [4.372, 6.823, 8.119], [3.217, 1.157, 5.04], [5.468, 6.577, 4.18], [6.511, 4.446, 4.191], [8.02, 3.206, 2.751], [0.511, 8.225, 0.569]], "Si": [[7.362, 0.73, 0.325], [6.896, 3.85, 6.171], [7.385, 8.859, 7.499], [6.64, 5.976, 7.926], [9.473, 8.095, 8.136], [4.532, 8.994, 0.094], [8.727, 6.291, 6.788], [3.445, 1.966, 1.463], [6.115, 4.848, 1.615], [8.058, 1.016, 7.986], [5.13, 1.304, 9.886], [6.202, 2.313, 7.988], [6.403, 7.782, 9.302], [5.392, 4.271, 8.874], [4.537, 0.064, 6.516], [5.955, 2.179, 5.005], [8.871, 2.343, 0.611], [6.315, 9.259, 5.322]]}}, "run_times": ["melt and quenches on learned NEPs in LAMMPS, and an anneal on PET-MAD-S 1.6, 6 runs (121 to 123 atoms): 8,488 to 9,180 s each on 4 vCPUs (AMD EPYC).", "r²SCAN+rVV10 relaxation in VASP, 5 runs (121 to 123 atoms): 341 to 577 s each on 16 vCPUs (AMD EPYC, Intel Xeon).", "r²SCAN response to a field in VASP, with no result, 3 runs: 57 to 111 s each on 16 vCPUs (AMD EPYC).", "r²SCAN+rVV10 elastic constants in VASP, 5 runs (121 to 123 atoms): 804 to 1,715 s each on 16 vCPUs (AMD EPYC).", "HSE06 levels in VASP, 4 runs (121 to 123 atoms): 53 to 522 s each on 16 vCPUs (AMD EPYC, Intel Xeon).", "r²SCAN optical spectrum in VASP, 4 runs (121 to 123 atoms): 281 to 674 s each on 16 vCPUs (AMD EPYC).", "r²SCAN response to a field in VASP (121 atoms): 1,137 s on 16 vCPUs (Intel Xeon).", "r²SCAN+rVV10 force constants in VASP (121 atoms): 1,129 s on 16 vCPUs (AMD EPYC)."]}